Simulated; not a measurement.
{"formula": "Cu2InAlSe2S2", "space_group": "C2", "property": "relaxed structure and formation energy", "method": {"name": "r²SCAN", "program": "dft", "known_error": "On compounds other than oxides and halides in our tests, it missed measured formation enthalpies by 0.06 eV per atom and volumes by 1.6% on average. Its competing phases and elements may have used one too. Put on one zero, their energies agreed within 0.13 meV per atom in nine of ten, but about one magnetic run in fifty ended in another state."}, "notes": ["A learned potential took the relaxation's first steps, and DFT finished it. No distortion of lower symmetry was looked for, except any that an order of spins or orbitals brings, so the crystal may be unstable against one.", "The hull is built from a list of measured and predicted phases of these elements, in the same method. Most of those were relaxed by a learned potential and then loosely by DFT, which in a few left the potential's cell as it was.", "In our tests the cohesive energies of 22 transition metals missed by 0.4 eV per atom on average, and a compound carries its elements' errors in proportion.", "A label such as Cu1 counts that element's sites, in the structure's order.", "Our list of phases has no other structure of this formula, so none was compared.", "r²SCAN puts Cu's and Ag's filled d levels too high, so such a compound's gap is typically 0.6 to 1.1 eV too narrow, and can close."], "values": {"formation_energy_eV_per_atom": -0.72, "energy_above_hull_meV_per_atom": 45, "cohesive_energy_eV_per_atom": 3.81, "band_gap_eV": 0.93, "gap_is_direct": true, "least_direct_gap_eV": 0.93, "density_g_per_cm3": 4.78, "volume_Å3_per_atom": 21.34, "magnetic_order": "none", "dimensions_of_bonding": 3, "is_polar": true, "nearest_neighbours_Å": {"Cu–S": 2.28, "Al–S": 2.29, "Al–Se": 2.4, "In–S": 2.51}, "neighbours": {"Cu1": "2 S at 2.28 Å and 2 Se at 2.45 Å [CuS₂Se₂ tetrahedron, angles 96 to 113°]", "Cu2": "2 S at 2.32 Å and 2 Se at 2.45 Å [CuS₂Se₂ tetrahedron, angles 106 to 120°]", "In": "2 S at 2.51 Å and 2 Se at 2.58 Å [InS₂Se₂ tetrahedron]", "Al": "2 S at 2.29 Å and 2 Se at 2.40 Å [AlS₂Se₂ tetrahedron, angles 107 to 113°]", "Se": "1 Al at 2.40 Å, 2 Cu at 2.45 Å and 1 In at 2.58 Å", "S": "2 Cu at 2.28 and 2.32 Å, 1 Al at 2.29 Å and 1 In at 2.51 Å"}, "shortest_distances_of_other_pairs_Å": {"Cu–Cu": 3.7, "Cu–Al": 3.76, "Cu–In": 3.8, "In–Al": 3.87}, "lowest_mixture_of_other_formulas": [{"formula": "CuAlS2", "space_group": "I-42d", "share_of_atoms": 0.5, "formation_energy_eV_per_atom": -0.971, "structure_is_from": "the Materials Project"}, {"formula": "CuInSe2", "space_group": "I-42d", "share_of_atoms": 0.5, "formation_energy_eV_per_atom": -0.559, "structure_is_from": "the Materials Project"}], "energy_above_that_mixture_meV_per_atom": 45}, "structure": {"cell": {"a": 7.822, "b": 11.093, "c": 5.544, "beta": 134.79}, "sites": [["Cu", "2a", 0, 0, 0], ["Cu", "2b", 0, 0.7211, 0.5], ["In", "2a", 0, 0.4867, 0], ["Al", "2b", 0, 0.2293, 0.5], ["Se", "4c", 0.2315, 0.8518, 0.9993], ["S", "4c", 0.2331, 0.1162, 0.478]], "relaxed_in": "r²SCAN", "before_relaxation": {"source": "a calculated one from the Open Quantum Materials Database", "space_group": "C2", "cell": {"a": 7.881, "b": 11.14, "c": 5.585, "beta": 134.73}, "sites": [["Cu", "2a", 0, 0, 0], ["Cu", "2b", 0, 0.7217, 0.5], ["In", "2a", 0, 0.4868, 0], ["Al", "2b", 0, 0.2291, 0.5], ["Se", "4c", 0.2296, 0.8514, 0.9981], ["S", "4c", 0.2328, 0.1164, 0.4762]]}}, "notes_on_the_results": {"notes": ["Through its 2 Se and 2 S, each Cu shares corners with 4 Cu (Cu–S/Se–Cu 107 to 116°), 4 In and 4 Al. Through its 2 Se and 2 S, In shares corners with 8 Cu and 4 Al. Through its 2 Se and 2 S, Al shares corners with 8 Cu and 4 In.", "The formation energy is relative to fcc Cu, tetragonal In, fcc Al, trigonal Se and orthorhombic S₈.", "No moments survive from a start with parallel spins.", "The band gap is direct, at Γ."]}, "run_times": {"relaxation_and_ground_state": ["The learned potential PET-MAD, first guess at the structure, which DFT may not use (8 atoms): 10 s on 4 vCPUs (AMD EPYC).", "r²SCAN single point, 3 runs (8 atoms): from 11 s (48 k-points, spin-polarised) to 19 s (256 k-points) on 4 vCPUs (AMD EPYC), summing to 44 s.", "r²SCAN relaxation (8 atoms, 128 k-points, 5 steps): 11 s on 16 vCPUs (AMD EPYC).", "r²SCAN single point with band energies (8 atoms, 128 k-points, bands at 204 k-points): 28 s on 16 vCPUs (Intel Xeon).", "r²SCAN single point with band energies, 2 runs (8 atoms, 128 k-points): 15 s (bands at 6 k-points) and 17 s (bands at 17 k-points) on 4 vCPUs (AMD EPYC).", "Together these used 16 vCPU-minutes."]}}